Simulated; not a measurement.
{"material": "amorphous ZrO₂", "defect": "V in place of Zr", "method": "These results are calculated by density functional theory, in the hybrid HSE06 unless a key names another functional. The film is modelled by 6 periodic cells, with no surface, which were chosen from 12 for a low energy and a wide gap. First the learned potential PET-MAD-S 1.6 quenched them from the melt at about 70 K/ps, with springs to keep hot anions from pairing. r²SCAN then aged each by keeping whichever of over 100 local disturbances lowered it, and r²SCAN+rVV10 relaxed it to zero stress. Plain r²SCAN then relaxed its atoms once more. Each site is a random Zr atom of a cell. The film only relaxes about the defect, and isn't melted or annealed with it, so an impurity that was there during growth may be bonded otherwise. Our plane-wave PAW DFT code relaxed each charge at fixed volume and spin, first in r²SCAN (500 eV) from distorted starts and from the neighbouring charges' structures, and then in HSE06 (450 eV) from the best of those, at Γ. Spin–orbit coupling and zero-point motion are left out. Charged cells have Kumagai and Oba's correction, and vertical levels that of Gake et al., both in our own code, with the film's dielectric constants from perturbation theory in r²SCAN, at Γ in one to three of its cells.", "known_error": "In our tests, mostly on vacancies, H and main-group guests in oxides and nitrides, a site's thermodynamic level in HSE06 moved by 0.05 eV in VASP at the same structures (root mean square), by 0.2 in a cell four times as large, and by 0.2 with 60% more starts, which moved a mean of six sites by 0.1. Most hardly moved, and a few by 1 eV or more. Those starts moved HSE06's vertical levels by 0.4 eV, and formation energies in both HSE06 and r²SCAN by 0.2, apart from two sites in Si₃N₄. Where we compared them, HSE06's gaps of such cells lay from about 1.5 eV under measured ones (SiO₂ and AlN) to about 1 over (Nb₂O₅), so whether a level near an edge is in a real film's gap isn't settled.", "check_against_measurements": "In HSE06, eleven vertical levels in amorphous oxides were 0.9 eV from measured absorption, photoemission and detrapping energies (root mean square), which misses our bar of 0.6, though an absorption also has the attraction that these leave out. The error in a change was 1.2 eV, against 2.1 for predicting none. HSE06's thermodynamic levels in two silicate glasses failed against redox potentials in melts: under 80% of pairs were in order, and changes were worse than predicting none. A melt compensates each charge and these cells don't, and the errors follow the defect's charge, by about 1 eV for each unit.", "definitions": "A level is the Fermi level at which two relaxed charges are equal in energy, whatever barrier lies between them. A vertical level keeps the atoms of its first charge, and has no attraction between electron and hole. Each method's edges are its own highest filled and lowest empty levels of the same cell with nothing added. They can be tail states, and they and the film's own traps can lie on the miscoordinated atoms that a fast quench leaves. U is the level at which a charge gains an electron less that at which it loses one. It is given only at sites where every carrier is on or beside the defect, and the spin on the V changes in both steps with no bond between anions made or broken, so its mean needn't be the difference of the mean levels. A carrier counts as spread if under about half of it lies in a sphere of 15 atoms' volume. So small a cell can't hold a shallow, hydrogen-like state. A state with no unpaired electron is spin-restricted. Each method has its own state of each charge, which is the lowest that it found, except that one with a spread carrier has to be 0.7 eV lower to count, and one with a carrier trapped elsewhere 0.5 eV. Charges that weren't tried can be lower, as the film itself can trap further carriers. A bond is any contact within 0.45 Å of the covalent radii's sum that no third atom bridges at over 80°. Formation energies have the Fermi level at the method's own valence edge, and exchange atoms with bcc V and ω-Zr. They leave out what the glass itself gained, where undoing the defect shows a gain. If the V held all the change, its formal valence would be the charge plus 4. An atom's spin or share is that in its Voronoi cell.", "charges_tried": ["+1", "0", "−1", "−2"], "site": "2 of 6", "place_angstrom": [4.66, 10.47, 6.44], "bonds_of_the_Zr_that_was_there_in_r2scan": "O at 2.01, O at 2.02, O at 2.04, O at 2.07, O at 2.26, O at 2.35 Å", "the_host_cells_atoms_by_number_of_bonds_in_r2scan": {"O": {"2": 3, "3": 43, "4": 26}, "Zr": {"5": 1, "6": 15, "7": 16, "8": 4}}, "structure_before_relaxing_made_from_the_r2scan_host": {"lattice_angstrom": [[10.861, 0.151, -0.11], [0.15, 10.76, 0.045], [-0.113, 0.045, 11.464]], "positions_angstrom": {"O1": [0.73, 4.31, 7.29], "O2": [6.19, 6.11, 2.67], "O3": [8.78, 1.59, 7.95], "O4": [4.35, 8.71, 2.46], "O5": [4.2, 3.57, 3.59], "O6": [9.13, 3.8, 9.23], "O7": [7.6, 9.47, 9.8], "O8": [1.07, 7.69, 3.89], "O9": [5.86, 8.81, 6.15], "O10": [7.68, 1.45, 10.52], "O11": [7.83, 4.8, 4.19], "O12": [6.76, 4.52, 10.33], "O13": [4.13, 9.44, 11.27], "O14": [4.54, 1.29, 11.32], "O15": [1.92, 7.58, 10.97], "O16": [0.41, 2.26, 9.18], "O17": [2.06, 2.89, 0.31], "O18": [6.11, 3.83, 1.19], "O19": [1.89, 5.22, 5.14], "O20": [6.24, 3.5, 5.52], "O21": [0.19, 0.56, 0.43], "O22": [4.6, 7.07, 7.99], "O23": [7.41, 7.14, 4.8], "O24": [0.77, 10.2, 3.79], "O25": [3.66, 10.44, 4.67], "O26": [0.07, 10.2, 6.84], "O27": [3.08, 10.4, 7.68], "O28": [3.69, 4.33, 6.91], "O29": [3.76, 1.9, 5.94], "O30": [10.2, -0.07, 9.42], "O31": [2.92, 2.02, 8.66], "O32": [1.68, 2.32, 4.25], "O33": [6.6, 6.89, 9.81], "O34": [0.8, 1.76, 6.66], "O35": [5.22, 6.02, 5.3], "O36": [10.17, 5.62, 4.28], "O37": [10.24, 1.79, 2.98], "O38": [8.07, 9.63, 7.39], "O39": [2.84, 6.3, 2.16], "O40": [9.06, 10.29, 1.9], "O41": [8.75, 6.04, 10.92], "O42": [6.71, 9.46, 3.83], "O43": [2.85, 5.44, 9.22], "O44": [2.15, 10.86, 10.16], "O45": [7.63, 2.49, 3.04], "O46": [9.8, 7.99, 6.16], "O47": [0.65, 5.04, 10.47], "O48": [8.58, 4.92, 1.79], "O49": [0.96, 8.74, 9.03], "O50": [7.55, 6.92, 7.42], "O51": [1.6, 6.89, 7.17], "O52": [6.26, 4.65, 7.89], "O53": [5.37, 1.07, 2.92], "O54": [9.03, 4.99, 6.86], "O55": [10.57, 6.73, 1.85], "O56": [10.1, 6.87, 8.51], "O57": [10.09, 3.06, 0.39], "O58": [6.09, 0.96, 6.67], "O59": [9.24, 8.35, 3.64], "O60": [0.41, 4.04, 2.4], "O61": [6.71, 10.44, 1.16], "O62": [7.72, 7.58, 1.28], "O63": [10.16, 8.82, 0.2], "O64": [8.83, 10.87, 4.72], "O65": [4.8, 6.33, 11.43], "O66": [9.67, 2.81, 5.3], "O67": [4.3, 3.73, 10.22], "O68": [3.55, 7.81, 4.91], "O69": [1.77, 8.99, 1.58], "O70": [2.76, 0.76, 2.15], "O71": [5.67, 1.89, 8.96], "O72": [5.43, 10.08, 8.53], "Zr73": [6.92, 5.76, 0.53], "Zr74": [5.48, 7.71, 4.08], "Zr75": [2.1, 3.29, 6.04], "Zr76": [3.45, 6.35, 6.39], "Zr77": [9.7, 1.86, 10.3], "Zr78": [2.2, 3.52, 9.95], "Zr79": [5.98, 2.73, 10.94], "Zr80": [10.01, 8.99, 7.95], "Zr81": [8.51, 6.56, 3.11], "Zr82": [-0.11, 6.03, 6.3], "Zr83": [7.44, 0.43, 2.96], "Zr84": [0.94, 1.93, 1.68], "Zr85": [8.24, 5.58, 8.99], "Zr86": [4.92, 5.52, 9.45], "Zr87": [8.14, 9.26, 0.3], "Zr88": [8.09, 9.03, 5.37], "Zr89": [9.41, 3.56, 3.41], "Zr90": [4.7, 10.61, 1.38], "Zr91": [6.38, 8.25, 8.31], "Zr92": [7.22, 0.53, 8.55], "Zr93": [1.25, 6.65, 9.27], "Zr94": [5.25, 2.88, 7.09], "Zr95": [7.05, 5.39, 6.02], "Zr96": [2.51, 9.1, 3.61], "Zr97": [10.63, 8.91, 2.32], "Zr98": [10.33, 5.08, 0.46], "Zr99": [10.6, 0.93, 4.9], "Zr100": [3.9, 0.38, 9.58], "Zr101": [9.94, 3.18, 7.4], "Zr102": [0.9, 9.53, 11.03], "Zr103": [3.56, 7.54, 0.77], "Zr104": [1.12, 0.43, 8.23], "Zr105": [6.09, 3.96, 3.24], "Zr106": [1.28, 5.77, 3.23], "Zr107": [3.61, 1.68, 3.81], "V108": [4.66, 10.47, 6.44]}}, "gap_in_hse06_ev": 5.35, "gap_in_r2scan_ev": 4.2, "levels": [{"charges": "+1/0", "above_valence_edge_in_hse06_ev": 2.72, "below_conduction_edge_in_hse06_ev": 2.63, "above_valence_edge_in_r2scan_ev": 2.36}, {"charges": "0/−1", "above_valence_edge_in_hse06_ev": 3.1, "below_conduction_edge_in_hse06_ev": 2.25, "above_valence_edge_in_r2scan_ev": 2.59}, {"charges": "−1/−2", "above_valence_edge_in_hse06_ev": 4.55, "below_conduction_edge_in_hse06_ev": 0.8, "above_valence_edge_in_r2scan_ev": 3.82}], "vertical_levels": [{"from_charge": "+1", "to_charge": "0", "above_valence_edge_in_hse06_ev": 4.08, "below_conduction_edge_in_hse06_ev": 1.27}, {"from_charge": "0", "to_charge": "+1", "above_valence_edge_in_hse06_ev": 1.12, "below_conduction_edge_in_hse06_ev": 4.23}, {"from_charge": "0", "to_charge": "−1", "above_valence_edge_in_hse06_ev": 4.45, "below_conduction_edge_in_hse06_ev": 0.9}, {"from_charge": "−1", "to_charge": "0", "above_valence_edge_in_hse06_ev": 1.77, "below_conduction_edge_in_hse06_ev": 3.58}, {"from_charge": "−2", "to_charge": "−1", "above_valence_edge_in_hse06_ev": 3.22, "below_conduction_edge_in_hse06_ev": 2.13}], "u_by_charge_in_hse06_ev": {"0": 0.37, "−1": 1.45}, "states_in_hse06": [{"charge": "+1", "unpaired_electrons": 0, "lowest_of_the_charges_tried_at_fermi_levels": "below 2.72 eV", "formation_energy_in_r2scan_ev": 0.82, "correction_included_in_hse06_ev": -0.04, "bonds_of_the_added_V": "O at 1.69, O at 1.71, O at 1.72, O at 1.75, O at 2.59 Å", "unpaired_electrons_tried_in_either_method": [0], "starts": {"HSE06": 2, "r²SCAN": 7}, "largest_force_ev_per_angstrom": 0.008, "relaxed_positions_of_atoms_that_moved_over_0.15_angstrom": {"O5": [4.35, 3.56, 3.46], "O7": [8.19, 9.37, 9.64], "O9": [5.36, 8.94, 6.37], "O25": [3.75, 10.48, 4.8], "O26": [-0.04, 10.25, 6.95], "O27": [3.32, 10.42, 7.56], "O29": [3.63, 2.09, 5.87], "O30": [10.33, 0.04, 9.43], "O32": [1.81, 2.55, 4.06], "O38": [7.87, 9.65, 7.26], "O44": [2.23, 10.77, 9.98], "O58": [5.65, 0.76, 6.65], "O72": [5.68, 10.02, 9.05], "Zr75": [2.03, 3.37, 5.93], "Zr80": [9.84, 9.01, 8.18], "Zr88": [8.24, 8.98, 5.34], "Zr94": [5.08, 2.92, 7.1], "Zr105": [6.22, 3.89, 3.15], "V108": [4.55, 10.41, 6.36]}}, {"charge": "0", "unpaired_electrons": 1, "carriers": "on or beside the defect", "lowest_of_the_charges_tried_at_fermi_levels": "above 2.72 eV and below 3.10 eV", "formation_energy_in_r2scan_ev": 3.19, "bonds_of_the_added_V": "O at 1.71, O at 1.82, O at 1.86, O at 1.95, O at 2.12 Å", "atoms_with_most_spin": [{"atom": "V108", "spin": 0.95}], "unpaired_electrons_tried_in_either_method": [1], "starts": {"HSE06": 2, "r²SCAN": 9}, "largest_force_ev_per_angstrom": 0.025, "relaxed_positions_of_atoms_that_moved_over_0.15_angstrom": {"O2": [6.31, 5.96, 2.58], "O7": [8.19, 9.41, 9.65], "O9": [5.45, 8.97, 6.27], "O25": [3.81, 10.42, 4.67], "O26": [-0.04, 10.24, 6.95], "O27": [3.27, 10.41, 7.56], "O30": [10.34, 0.01, 9.45], "O35": [5.17, 6.17, 5.37], "O38": [7.93, 9.66, 7.26], "O42": [6.75, 9.58, 3.98], "O44": [2.25, 10.74, 10.02], "O58": [5.85, 0.84, 6.73], "O68": [3.37, 7.82, 4.96], "O72": [5.65, 10.0, 9.04], "Zr74": [5.37, 8.04, 4.41], "Zr80": [9.82, 9.01, 8.19], "Zr88": [8.3, 9.05, 5.33], "Zr91": [6.18, 8.23, 8.18], "V108": [4.48, 10.66, 6.38]}}, {"charge": "−1", "unpaired_electrons": 2, "carriers": "on or beside the defect", "lowest_of_the_charges_tried_at_fermi_levels": "above 3.10 eV and below 4.55 eV", "formation_energy_in_r2scan_ev": 5.78, "correction_included_in_hse06_ev": 0.16, "bonds_of_the_added_V": "O at 1.90, O at 1.91, O at 1.91, O at 2.04, O at 2.27 Å", "atoms_with_most_spin": [{"atom": "V108", "spin": 1.81}], "unpaired_electrons_tried_in_either_method": [0, 2], "starts": {"HSE06": 2, "r²SCAN": 12}, "largest_force_ev_per_angstrom": 0.03, "relaxed_positions_of_atoms_that_moved_over_0.15_angstrom": {"O2": [6.3, 6.02, 2.61], "O5": [4.33, 3.51, 3.52], "O7": [8.19, 9.4, 9.65], "O9": [5.65, 8.84, 6.17], "O26": [-0.04, 10.25, 6.95], "O30": [10.34, 0.01, 9.45], "O32": [1.8, 2.45, 4.14], "O38": [7.97, 9.69, 7.27], "O72": [5.64, 10.02, 8.94], "Zr74": [5.42, 7.89, 4.28], "Zr80": [9.83, 9.03, 8.19], "Zr91": [6.2, 8.22, 8.15]}}, {"charge": "−2", "unpaired_electrons": 3, "carriers": "on or beside the defect", "lowest_of_the_charges_tried_at_fermi_levels": "above 4.55 eV", "formation_energy_in_r2scan_ev": 9.6, "correction_included_in_hse06_ev": 0.48, "bonds_of_the_added_V": "O at 2.02, O at 2.03, O at 2.09, O at 2.16, O at 2.21 Å", "atoms_with_most_spin": [{"atom": "V108", "spin": 2.56}], "other_minima": [{"uncorrected_energy_over_this_in_hse06_ev": 0.64, "unpaired_electrons": 1, "carriers": "some trapped elsewhere in the film"}], "unpaired_electrons_tried_in_either_method": [1, 3], "starts": {"HSE06": 3, "r²SCAN": 12}, "largest_force_ev_per_angstrom": 0.014, "relaxed_positions_of_atoms_that_moved_over_0.15_angstrom": {"O5": [4.35, 3.49, 3.51], "O7": [8.23, 9.38, 9.68], "O13": [4.04, 9.31, 11.42], "O25": [3.49, 10.49, 4.69], "O26": [-0.05, 10.23, 6.94], "O30": [10.36, 0.0, 9.47], "O31": [2.93, 2.16, 8.54], "O32": [1.82, 2.5, 4.2], "O72": [5.69, 10.03, 9.0], "Zr74": [5.44, 7.83, 4.24], "Zr80": [9.84, 9.03, 8.2], "Zr91": [6.19, 8.25, 8.13], "Zr100": [3.95, 0.51, 9.32], "V108": [4.67, 10.72, 6.32]}}]}